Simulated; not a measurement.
{"formula": "Ga3O3N", "space_group": "Pm", "property": "Bader charges", "method": {"name": "r²SCAN, with Bader's analysis of the density", "program": "our DFT code", "known_error": "In our tests on over 100 crystals, our DFT code's and VASP's mean charges of an element differed by 0.01 e in the median, and by about 0.3 e at most, in perchlorates, where our DFT code's match a calculation with all the electrons."}, "notes": ["Sites are numbered by element in the order of the structure's list, and are given only where an element's atoms differ by 0.05 e or more.", "A Bader charge is not an oxidation state: in a salt it's usually smaller, and in an alloy it also counts how the atoms share the space.", "Our own script averages the atoms' charges, and gives any maximum of the density on a bond between two like atoms of a non-metal or metalloid to those atoms.", "The remaining notes are on the crystal's structure and ground state.", "The gap in r²SCAN is typically 20 to 30% too narrow, by our tests."], "caution": "The crystal's structure or ground state is in some doubt; see the notes after the results.", "values": {"mean_charges_e": {"Ga": 1.88, "O": -1.33, "N": -1.66}, "charges_of_unlike_sites_e": {"Ga1": 1.87, "Ga2": 1.89, "Ga3": 1.96, "Ga4": 1.96, "Ga5": 1.89, "Ga6": 1.87, "Ga7": 1.81, "Ga8": 1.88, "Ga9": 1.88}, "mean_basin_volumes_Å3": {"Ga": 9.1, "O": 14.6, "N": 17.9}}, "structure": {"cell": {"a": 7.999, "b": 6.338, "c": 8.13, "beta": 119.33}, "sites": [["Ga", "1a", 0, 0, 0], ["Ga", "1a", 0.0629, 0, 0.6325], ["Ga", "1a", 0.4261, 0, 0.0648], ["Ga", "1b", 0.0732, 0.5, 0.6398], ["Ga", "1b", 0.4203, 0.5, 0.0544], ["Ga", "1b", 0.9909, 0.5, 0.0036], ["Ga", "2c", 0.2252, 0.2501, 0.3865], ["Ga", "2c", 0.5853, 0.2568, 0.8177], ["Ga", "2c", 0.6639, 0.2433, 0.4653], ["O", "1a", 0.1669, 0, 0.896], ["O", "1a", 0.534, 0, 0.9033], ["O", "1b", 0.1533, 0.5, 0.8954], ["O", "1b", 0.801, 0.5, 0.5191], ["O", "2c", 0.1553, 0.2507, 0.5847], ["O", "2c", 0.4895, 0.2518, 0.1996], ["O", "2c", 0.4946, 0.251, 0.5593], ["O", "2c", 0.8521, 0.2469, 0.9017], ["N", "1a", 0.1509, 0, 0.2569], ["N", "1a", 0.8016, 0, 0.5119], ["N", "1b", 0.1422, 0.5, 0.2592], ["N", "1b", 0.5313, 0.5, 0.9039]], "relaxed_in": "r²SCAN", "starting_structure": "a calculated one from the Alexandria database"}, "ground_state": {"method": "r²SCAN", "program": "our DFT code", "energy_above_hull_meV_per_atom": 71, "magnetic_order": "none"}, "notes_on_the_results": {"notes": ["The remaining notes are on the crystal's structure and ground state.", "Another structure of this formula, one from the Materials Project in space group R-3m, lies 22 meV per atom below the crystal."]}, "run_times": {"this_property": ["Our DFT code, r²SCAN single point with Bader charges (28 atoms, 120 k-points): 33 s on 16 vCPUs (Intel Xeon)."]}}